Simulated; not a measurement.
{"formula": "C9H14O3", "space_group": "P-1", "property": "spin–orbit splittings at the band edges", "method": {"name": "r²SCAN with spin–orbit coupling", "program": "dft", "known_error": "In our tests on 11 semiconductors with no atom heavier than tellurium, r²SCAN's split-off energies were typically 5% under the measured ones (in Carrier and Wei, arXiv:cond-mat/0403409), while its gaps are usually too narrow, and its spin splittings have had only one test against measurement (Sakano et al., arXiv:1205.3005)."}, "notes": ["The bands, and so the gap, were made self-consistent with spin–orbit coupling, with no atom moved.", "The crystal has an inversion, which with time reversal keeps every level twofold, so no band's spins are split.", "Coordinates of k are in the reciprocal axes of the conventional cell.", "The remaining notes are on the crystal's structure and ground state.", "In a crystal of molecules, the gap in r²SCAN+rVV10 was typically 35 to 45% narrower than by G₀W₀ in our tests."], "values": {"r²SCAN_gap_without_the_coupling_eV": 3.25, "r²SCAN_gap_with_the_coupling_eV": 3.25, "valence_top_at": "near k = (−0.42, 0.58, 0.33)", "conduction_bottom_at": "zone-boundary point k = (0.5, 0, 0)", "valence_spin_splitting_meV": 0, "valence_spin_splitting_coefficient_α_eV_Å": 0, "conduction_spin_splitting_meV": 0, "conduction_spin_splitting_coefficient_α_eV_Å": 0}, "structure": {"cell": {"a": 5.824, "b": 5.931, "c": 13.569, "alpha": 91.65, "beta": 90.95, "gamma": 116.86}, "sites": [["C", "2i", 0.0131, 0.2662, 0.1293], ["C", "2i", 0.0545, 0.3033, 0.4127], ["C", "2i", 0.0708, 0.7665, 0.7664], ["C", "2i", 0.1391, 0.2648, 0.3101], ["C", "2i", 0.1807, 0.0268, 0.3068], ["C", "2i", 0.1931, 0.8457, 0.9487], ["C", "2i", 0.2636, 0.3949, 0.1075], ["C", "2i", 0.3902, 0.4977, 0.2888], ["C", "2i", 0.4668, 0.5098, 0.1825], ["H", "2i", 0.0269, 0.4746, 0.414], ["H", "2i", -0.0032, 0.86, 0.3159], ["H", "2i", 0.1189, 0.7978, 0.0225], ["H", "2i", 0.1394, 0.6244, 0.7508], ["H", "2i", 0.2038, 0.3305, 0.4683], ["H", "2i", 0.238, 0.9515, 0.7612], ["H", "2i", 0.2516, 0.0038, 0.2349], ["H", "2i", 0.2774, 0.9856, 0.4431], ["H", "2i", 0.2889, 0.0514, 0.9431], ["H", "2i", 0.3391, 0.7805, 0.9365], ["H", "2i", 0.3178, 0.4168, 0.0309], ["H", "2i", 0.3239, 0.9141, 0.5953], ["H", "2i", 0.3704, 0.6702, 0.3061], ["H", "2i", 0.451, 0.4917, 0.6639], ["O", "2i", 0.1737, 0.9096, 0.5596], ["O", "2i", 0.3046, 0.3789, 0.8391], ["O", "2i", 0.3646, 0.0391, 0.3802]], "relaxed_in": "r²SCAN+rVV10", "starting_structure": "a measured one from the Crystallography Open Database"}, "ground_state": {"method": "r²SCAN+rVV10", "program": "dft", "energy_above_hull_meV_per_atom": 151, "magnetic_order": "none"}, "notes_on_the_results": {"notes": ["Without the coupling, neither edge is a threefold level that lies clear of the other bands, so no split-off energy is given.", "The remaining notes are on the crystal's structure and ground state.", "Its volume ends 8% smaller than in the measured structure from which it began. The calculation leaves out thermal and zero-point expansion."]}, "run_times": {"this_property": ["r²SCAN single point, 2 runs (52 atoms): 5 s (24 k-points) and 12 s (120 k-points) on 16 vCPUs.", "r²SCAN single point with band energies, 2 runs (52 atoms, 24 k-points): 6 s (bands at 53 k-points) and 17 s (bands at 103 k-points) on 16 vCPUs.", "r²SCAN+SOC single point with band energies (52 atoms, 24 k-points, with a search for the band edges over many further k-points): 16 s on 16 vCPUs (Intel Xeon).", "Together these used 15 vCPU-minutes."]}}